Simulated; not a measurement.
{"formula": "PuAmO3", "space_group": "Pnma", "property": "relaxed structure and formation energy", "method": {"name": "r²SCAN+U (U = 1 eV on Pu)", "program": "dft", "known_error": "On 18 oxides and halides of Np and Pu in our tests, each left out of the fit of its elements' energies, it missed measured formation enthalpies by 0.04 eV per atom on average, but, partly against estimated enthalpies, it put some halides 0.05 to 0.27 too low."}, "notes": ["DFT took every step of the relaxation. No distortion of lower symmetry was looked for, except any that an order of spins or orbitals brings, so the crystal may be unstable against one.", "The values with spin–orbit coupling rest on a further run, with no atom moved and the spins started along c. All the others leave it out.", "The hull is built from a list of measured and predicted phases of these elements, in the same method. Most of those were relaxed by a learned potential and then loosely by DFT, which in a few left the potential's cell as it was.", "The energies of the metals with a U, and of O₂, F₂ and Cl₂, each have a shift that is fitted to measured formation enthalpies.", "The density takes Pu's mass number as 244.", "The density takes Am's mass number as 243.", "A label such as O1 counts that element's sites, in the structure's order.", "The formation energy is relative to Pu's fitted energy, distorted double hcp Am (antiferromagnetic in r²SCAN, unlike the real metal) and O₂'s fitted energy.", "Our list of phases has no other structure of this formula, so none was compared.", "Nearly all the compounds of Am from which the hull is built are copies of like elements' compounds, so a missing competing phase is likelier than usual.", "A partly filled 5f shell has several states in r²SCAN, and a calculation can end in one that is up to 0.1 eV per atom above the lowest, with another gap and another ranking of the magnetic orders. In our tests against measurement, r²SCAN bound trivalent americium too weakly, by about 0.8 eV for each Am atom, and tetravalent by 0.4. So it can make americium divalent where it really isn't.", "The moments on plutonium and americium are the spins alone, without the orbital moment, which opposes the spin and is usually as large or larger. The real moments on plutonium and americium, and their order, may be quite different, or they may vanish.", "The formation energy isn't corrected for spin–orbit coupling.", "r²SCAN+U can choose the wrong magnetic order, or give one to a crystal that really has none."], "caution": "Some of these results are doubtful; see the notes after them.", "values": {"formation_energy_eV_per_atom": -3.324, "energy_above_hull_meV_per_atom": 84, "band_gap_eV": 0.0, "states_at_fermi_level_per_eV_per_atom": 0.34, "unenhanced_sommerfeld_coefficient_mJ_per_K2_per_mol_of_atoms": 0.8, "density_g_per_cm3": 11.4, "volume_Å3_per_atom": 15.59, "magnetic_order": "ferromagnetic", "kind_of_order_is_decided_in_this_method": true, "net_moment_μB_per_formula_unit": 11.0, "band_gap_with_spin_orbit_eV": 0.0, "states_at_fermi_level_with_spin_orbit_per_eV_per_atom": 0.81, "dimensions_of_bonding": 3, "is_polar": false, "nearest_neighbours_Å": {"Pu–O": 2.26, "Am–O": 2.38}, "neighbours": {"Pu": "6 O (2 at 2.26, 2 at 2.28 and 2 at 2.33 Å) [PuO₆ octahedron, angles 85 to 95°]", "Am": "8 O (6 at 2.38 to 2.74 and 2 at 3.19 Å) [1 more O at 3.69 Å]", "O1": "2 Pu at 2.33 Å and 2 Am at 2.38 and 2.52 Å", "O2": "2 Pu at 2.26 and 2.28 Å and 3 Am (1 at 2.39, 1 at 2.74 and 1 at 3.19 Å)"}, "shortest_distances_of_other_pairs_Å": {"Pu–Am": 3.51}, "lowest_mixture_of_other_formulas": [{"formula": "Am2O3", "space_group": "Ia-3", "share_of_atoms": 0.5, "formation_energy_eV_per_atom": -3.304}, {"formula": "Pu2O3", "space_group": "Ia-3", "share_of_atoms": 0.5, "formation_energy_eV_per_atom": -3.512, "structure_is_from": "the Materials Project"}], "energy_above_that_mixture_meV_per_atom": 84}, "structure": {"cell": {"a": 6.163, "b": 8.613, "c": 5.873}, "sites": [["Pu", "4a", 0, 0, 0], ["Am", "4c", 0.051, 0.25, 0.4798], ["O", "4c", 0.4315, 0.25, 0.6356], ["O", "8d", 0.1983, 0.5738, 0.6953]], "relaxed_in": "r²SCAN+U (U = 1 eV on Pu)", "before_relaxation": {"source": "a guess, made by putting other elements into another crystal's structure, with its cell estimated from like compounds, by learned potentials and a fit to DFT's volumes", "space_group": "Pnma", "cell": {"a": 6.105, "b": 8.512, "c": 5.902}, "sites": [["Pu", "4a", 0, 0, 0], ["Am", "4c", 0.0515, 0.25, 0.4819], ["O", "4c", 0.4367, 0.25, 0.6291], ["O", "8d", 0.201, 0.57, 0.698]]}}, "notes_on_the_results": {"notes": ["The states at the Fermi level are averaged over about 0.1 eV. Its bands overlap so little that this average may be what gives it most of them, so they and the Sommerfeld coefficient are only rough.", "Through its 6 O, Pu shares faces with 2 Am, edges with 4 Am, and corners with 6 Pu (Pu–O–Pu 135 to 140°) and 2 Am. Through its 8 O, Am shares faces with 2 Pu, edges with 4 Pu and 4 Am, and corners with 2 Pu and 6 Am.", "The relaxed crystal is itself among the listed phases, one built by analogy with a form of EuNpO₃.", "Plutonium and americium have no stable isotopes, so this crystal is radioactive.", "Occupations of the f shells' natural orbitals, out of 1 for each spin, with U = 1 eV on Pu: Pu, majority 0.99 × 3, 0.98, 0.48, 0.17, 0.16 and minority 0.08 × 2, 0.06, 0.03 × 2, 0.02, 0.00. These 5f orbitals are found without spin–orbit coupling, which would mix them, so the real states are combinations of them.", "The electrons with a U may settle in several states, and this is the lowest that a search found in this cell.", "Any gap is under 0.05 eV, as the valence and conduction bands touch or nearly do. They are at most 0.02 eV apart. r²SCAN puts the filled 5f levels of americium too high and the empty ones too low, which can close a gap, and then makes its magnetic order unreliable. Such salts are usually insulators, so the real crystal may well have a gap.", "Spin–orbit coupling's change in the states at the Fermi level is so large that it may come from a sharp peak in the density of states, and is then unreliable."]}, "run_times": {"relaxation_and_ground_state": ["r²SCAN+U single point, 4 runs (20 atoms, spin-polarised): from 91 s (24 k-points, light settings) to 3.4 min (36 k-points) on 4 vCPUs (Intel Xeon), summing to 9.4 min.", "r²SCAN+U single point, 17 runs (spin-polarised): from 93 s (20 atoms, 100 k-points, light settings) to 30 min (40 atoms, 144 k-points) on 16 vCPUs (Intel Xeon), summing to 68 min.", "r²SCAN+U search for the lowest filling of the orbitals, 2 runs (20 atoms, 8 k-points, spin-polarised, light settings): 59 s to 1.9 min each on 4 vCPUs (Intel Xeon).", "r²SCAN+U relaxation, 2 runs (spin-polarised): 4.8 min (20 atoms, 144 k-points, 7 steps) and 46 min (40 atoms, 72 k-points, 11 steps) on 16 vCPUs (Intel Xeon).", "r²SCAN+U single point with band energies, 2 runs (20 atoms, 288 k-points, spin-polarised): 2.9 min (bands at 14 k-points) and 3.2 min (bands at 150 k-points) on 16 vCPUs (Intel Xeon).", "r²SCAN+U single point with density of states (20 atoms, 64 k-points, 512-point k-mesh for the density of states, spin-polarised): 90 s on 16 vCPUs (Intel Xeon).", "r²SCAN+U+SOC single point with density of states (20 atoms, 64 k-points, 512-point k-mesh for the density of states): 21 min on 16 vCPUs (Intel Xeon).", "Together these used 40 vCPU-hours."]}}